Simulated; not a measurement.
{"formula": "ScCrF6", "space_group": "Fm-3m", "property": "surface energy and band edges", "of": {"face": "(1 1 0)", "termination": "half a plane of F, with ScCrF2 at 1.38 Å beneath it as cut"}, "method": {"name": "r²SCAN+U (U = 1 eV on Cr) on a slab, with HSE06 for the band edges that are marked so", "program": "dft", "known_error": "Magnets with a gap are untested, and on ten faces of other crystals ionisation energies were on average 0.8 eV too low in r²SCAN and 0.4 eV off in HSE06, and up to 1.7 and 1.1 too low. No slab in those tests had a U."}, "notes": ["The slab was started in the crystal's magnetic order, and no other was tried at the face.", "The band edges are the crystal's own, and leave out the face's states in the gap.", "The moments are sizes, for each element's outermost atoms, however deep those lie. Each is within a sphere whose radius is about 0.4 of its atom's shortest bond, so a change in that bond at the face changes the value by that alone.", "The cut leaves half of one plane on each side, and a face that ends in a whole plane can have very different values.", "The cut breaks 4.6 Cr–F (1.91 Å) and 4.6 Sc–F (2.01 Å) bonds per nm², for the two new faces together.", "With a U, the d or f electrons at a face may have several states, and no other was sought.", "The slab is bare and stoichiometric. A learned potential (PET-OMat) chose its cut and starting positions, from which r²SCAN+U relaxed it, with its middle held. A reconstruction may have been missed.", "The remaining notes are on the crystal's structure and ground state.", "In our tests on five chlorides and bromides, the gap in r²SCAN with a U was up to 1.5 eV too narrow. We have tested no fluoride, whose gap may be several eV too narrow.", "r²SCAN+U can choose the wrong magnetic order, or give one to a crystal that really has none."], "caution": "Some of these results are doubtful; see the notes after them.", "values": {"surface_energy_J_per_m2": 0.96, "ionisation_energy_eV": 9.32, "electron_affinity_eV": 5.56, "ionisation_energy_hse06_eV": 10.59, "electron_affinity_hse06_eV": 5.05, "gap_at_face_eV": 2.65, "filled_surface_states_above_valence_top_eV": 0.82, "empty_surface_states_below_conduction_bottom_eV": 0.28, "tensile_surface_stress_averaged_over_directions_N_per_m": -0.4, "outer_atoms_move_out_from_slab_middle_A": {"F": {"least": -0.14, "greatest": 0.39}}, "moment_within_spheres_of_topmost_atoms_μB": {"Cr": 2.25}, "their_moment_within_spheres_in_the_crystal_μB": {"Cr": 2.4}}, "structure": {"cell": {"a": 7.832}, "sites": [["Sc", "4a", 0, 0, 0], ["Cr", "4b", 0.5, 0.5, 0.5], ["F", "24e", 0.2567, 0, 0]], "relaxed_in": "r²SCAN+U (U = 1 eV on Cr)", "starting_structure": "a calculated one, made by putting other elements into a structure from the Materials Project or the Crystallography Open Database and relaxing it with the learned potential PET-OMat", "slab": {"atoms": 48, "thickness_A": 16.6, "surface_cell": {"a": 5.54, "b": 7.83, "gamma": 90.0}}}, "ground_state": {"method": "r²SCAN+U", "program": "dft", "energy_above_hull_meV_per_atom": 7, "magnetic_order": "antiferromagnetic"}, "notes_on_the_results": {"notes": ["Relaxing moves F atoms by up to 1.5 Å, so the values are of a face that has rearranged, and may no longer end as it was cut.", "The remaining notes are on the crystal's structure and ground state.", "The crystal lies 7 meV per atom above another structure of this formula, one from our own calculations in space group R-3."]}, "run_times": {"this_property": ["The learned potential PET-OMat, first guess at the structure, which DFT may not use (16 atoms): 9 s on 4 vCPUs (AMD EPYC).", "The learned potential PET-OMat, screening and relaxations of candidate slabs, 3 runs (at most 96 atoms): from 2.2 min (1 face) to 9.0 min (8 faces) on 16 vCPUs, summing to 19 min.", "r²SCAN+U relaxation in a fixed cell, 8 runs (spin-polarised, cell with vacuum): from 17 s (32 atoms, 9 k-points, 4 steps) to 5.1 min (160 atoms, 4 k-points, 6 steps) on 16 vCPUs, summing to 12 min.", "r²SCAN+U single point, 6 runs (spin-polarised): from 13 s (16 atoms, 4×4×4 k-mesh) to 48 s (32 atoms, 16 k-points, cell with vacuum) on 4 vCPUs, summing to 3.1 min.", "r²SCAN+U single point, 9 runs (spin-polarised): from 8 s (32 atoms, 36 k-points) to 4.3 min (160 atoms, 6 k-points, cell with vacuum) on 16 vCPUs (AMD EPYC), summing to 9.7 min.", "r²SCAN+U single point with band energies, 4 runs (spin-polarised, cell with vacuum): from 49 s (48 atoms, 16 k-points, bands at 17 k-points) to 10 min (160 atoms, 6 k-points, bands at 14 k-points) on 16 vCPUs (AMD EPYC), summing to 13 min.", "r²SCAN+U single point with band energies (16 atoms, 32 k-points, bands at 1 k-point, spin-polarised): 9 s on 4 vCPUs (AMD EPYC).", "HSE06 single point with band energies (16 atoms, 32 k-points, bands at 1 k-point, spin-polarised): 22 s on 16 vCPUs (AMD EPYC).", "HSE06 single point, 4 runs (spin-polarised, cell with vacuum): from 56 s (32 atoms, 9 k-points) to 10 min (96 atoms, 4 k-points) on 16 vCPUs, summing to 15 min.", "Together these used 19 vCPU-hours.", "These runs were for 4 cuts of its faces together."]}}